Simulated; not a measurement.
{"formula": "Cs2AgHg2Br8", "space_group": "C2/m", "property": "orbital make-up of the electronic states", "method": {"name": "r²SCAN+rVV10, with Löwdin's projections of the states", "program": "our DFT code", "known_error": "In our tests on 61 crystals, our DFT code and VASP agreed within 0.05 eV on a centre and 1 point on a share nine times in ten, but another choice of orbitals often changes a share by 10 to 60% of itself, and typically moves a centre by 0.1 eV, or by 0.3 for an early metal's d and 0.7 for a metal's p."}, "notes": ["Our DFT code projects the states on free atoms' orbitals, made orthogonal by Löwdin's method, and our own script averages over energy, so counts and shares are approximate.", "A shell's centre is the mean energy of the middle 80% of its filled states, over all its element's atoms, and its marks are the means around their 10% and 90% points. Its count includes its share of the bonds, so a formally empty shell has one too.", "Energies are from the Fermi level, and states are counted down to −12 eV, or −17 for Cs 5p, Hg 5d and Br 4p. A shell may have gaps between its marks, so its centre is a mean and needn't be a level. Weight in a distant band can pull a mark far out, and the centre too.", "Densities of states are of both spins, and are converged to about 5%, except beside narrow peaks and in dips. Those at the Fermi level are averaged over about 0.1 eV, so beside a steep edge they take in its tail.", "The empty d shell of Cs isn't projected on, though those of Ca, Sr and Ba are. So the other atoms' figures take in part of that weight, and can read up to about a fifth higher than they would beside one of those three.", "The rest of the states lies in shells that aren't named, such as most elements' outer s, or in no orbital, as between the atoms. Most metals' empty p shells aren't projected on, so their neighbours' counts and shares take in part of that weight.", "These states are calculated without spin–orbit coupling, which would split Br 4p, Cs 5p and Hg 5d.", "The remaining notes are on the crystal's structure and ground state.", "By the formula's charges, there are holes on its Ag, its Hg or its anions, which r²SCAN+rVV10 may spread too far. So the real crystal may have moments or a gap, as most other salts with such holes do in our calculations."], "structure": {"cell": {"a": 12.418, "b": 7.184, "c": 10.275, "beta": 109.13}, "sites": [["Cs", "4i", 0.4006, 0, 0.1789], ["Ag", "2a", 0, 0, 0], ["Hg", "4i", 0.1355, 0, 0.3885], ["Br", "4i", 0.0758, 0, 0.6988], ["Br", "4i", 0.3437, 0, 0.5071], ["Br", "8j", 0.1407, 0.251, 0.1406]], "relaxed_in": "r²SCAN+rVV10", "starting_structure": "a calculated one, made by putting other elements into a structure from the Materials Project or the Crystallography Open Database and relaxing it with the learned potential PET-OMat"}, "values": {"filled_shells": {"Cs 5p": {"electrons_per_atom": 6.0, "centre_eV": -7.4, "lower_mark_eV": -7.6, "upper_mark_eV": -6.9}, "Ag 4d": {"electrons_per_atom": 9.6, "centre_eV": -3.77, "lower_mark_eV": -4.8, "upper_mark_eV": -1.9}, "Hg 5d": {"electrons_per_atom": 9.9, "centre_eV": -6.74, "lower_mark_eV": -7.4, "upper_mark_eV": -5.8}, "Br 4p": {"electrons_per_atom": 5.5, "centre_eV": -2.38, "lower_mark_eV": -4.5, "upper_mark_eV": -1.3}}, "states_at_the_fermi_level_per_eV_per_atom": 0.17, "mean_states_per_eV_per_atom_in_ranges_from_the_fermi_level": {"−1.5 to 0 eV": 0.41, "−0.3 to 0 eV": 0.24, "0 to 0.3 eV": 0.22, "0 to 1.5 eV": 0.051}, "shares_at_the_fermi_level_percent": {"Br 4p": 72, "Ag 4d": 25, "the rest": 2}, "states_at_the_fermi_level_per_eV_per_atom_of_its_element": {"Ag 4d": 0.56, "Hg 5d": 0.001, "Br 4p": 0.2}}, "ground_state": {"method": "r²SCAN+rVV10", "program": "our DFT code", "energy_above_hull_meV_per_atom": 20, "magnetic_order": "none"}, "notes_on_the_results": {"notes": ["Within 1.5 eV of the Fermi level the density of states, per eV and atom and averaged over about 0.1 eV, is highest (2.06) at the lower end of that range. Unaveraged, it is under 0.002, as in a gap or a very light band, from about +0.36 to +1.66 eV.", "The remaining notes are on the crystal's structure and ground state.", "The ground state's Fermi level lies about 0.3 eV above a gap of about 0.7 eV, with 1 electron between them for every 13 atoms, and about 0.3 eV below a gap of about 1.3 eV, with 1 hole between them for every 13 atoms."]}, "run_times": {"this_property": ["Our DFT code, r²SCAN+rVV10 single point with density of states, 3 runs (13 atoms, 847-point k-mesh for the density of states, spin-polarised): from 3.2 min (486 k-points) to 9.4 min (144 k-points) on 16 vCPUs, summing to 16 min."]}}